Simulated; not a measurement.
{"formula": "MgPd15Bi4", "space_group": "P4/mmm", "property": "relaxed structure and formation energy", "method": {"name": "r²SCAN", "program": "dft", "known_error": "On compounds other than oxides and halides in our tests, it missed measured formation enthalpies by 0.06 eV per atom and volumes by 1.6% on average. Its competing phases and elements may have used any of our builds. Put on one zero, their energies agreed within 0.13 meV per atom in nine of ten, but about one magnetic run in fifty ended in another state."}, "notes": ["A learned potential took the relaxation's first steps, and DFT finished it. No distortion of lower symmetry was looked for, except any that an order of spins or orbitals brings, so the crystal may be unstable against one.", "The hull is built from a list of measured and predicted phases of these elements, in the same method. Most of those were relaxed by a learned potential and then loosely by DFT, which in a few left the potential's cell as it was.", "In our tests the cohesive energies of 22 transition metals missed by 0.4 eV per atom on average, and a compound carries its elements' errors in proportion.", "Without spin–orbit coupling, which lowers free atoms of Tl, Pb, Bi and Po, the cohesive energy is too high.", "The states at the Fermi level are averaged over about 0.1 eV.", "A label such as Pd1 counts that element's sites, in the structure's order.", "The formation energy is relative to hcp Mg, fcc Pd (ferromagnetic in r²SCAN, unlike the real metal; the moments lower that metal by about 10 meV per Pd atom) and rhombohedral Bi.", "Our list of phases has no other structure of this formula, so none was compared."], "values": {"formation_energy_eV_per_atom": -0.287, "energy_above_hull_meV_per_atom": 10, "cohesive_energy_eV_per_atom": 3.9, "band_gap_eV": 0.0, "states_at_fermi_level_per_eV_per_atom": 0.42, "unenhanced_sommerfeld_coefficient_mJ_per_K2_per_mol_of_atoms": 1.0, "density_g_per_cm3": 12.12, "volume_Å3_per_atom": 16.82, "magnetic_order": "none", "formation_energy_with_spin_orbit_eV_per_atom": -0.241, "band_gap_with_spin_orbit_eV": 0.0, "states_at_fermi_level_with_spin_orbit_per_eV_per_atom": 0.43, "dimensions_of_bonding": 3, "is_polar": false, "nearest_neighbours_Å": {"Mg–Pd": 2.78, "Pd–Pd": 2.78, "Pd–Bi": 2.81}, "neighbours": {"Mg": "12 Pd (8 at 2.78 and 4 at 2.89 Å) [cuboctahedron]", "Pd1": "8 Pd at 2.78 Å and 4 Mg at 2.89 Å [cuboctahedron]", "Pd2, Pd3, Pd4 and Pd6": "8 Pd at 2.84 to 2.95 Å and 4 Bi at 2.87 to 2.98 Å [cuboctahedron]", "Pd5": "2 Mg at 2.78 Å, 8 Pd (2 at 2.78, 4 at 2.89 and 2 at 2.95 Å) and 2 Bi at 2.81 Å [cuboctahedron]", "Bi1 and Bi2": "12 Pd at 2.81 to 2.98 Å [cuboctahedron]"}, "shortest_distances_of_other_pairs_Å": {"Mg–Bi": 3.83}, "lowest_mixture_of_other_formulas": [{"formula": "MgPd9Bi2", "space_group": "P4/mmm", "share_of_atoms": 0.6, "formation_energy_eV_per_atom": -0.335, "structure_is_from": "Alexandria"}, {"formula": "Pd3Bi", "space_group": "Pmma", "share_of_atoms": 0.4, "formation_energy_eV_per_atom": -0.239, "structure_is_from": "the Materials Project"}], "energy_above_that_mixture_meV_per_atom": 10}, "structure": {"cell": {"a": 4.081, "c": 20.201}, "sites": [["Mg", "1a", 0, 0, 0], ["Pd", "1c", 0.5, 0.5, 0], ["Pd", "2e", 0, 0.5, 0.5], ["Pd", "2h", 0.5, 0.5, 0.1992], ["Pd", "2h", 0.5, 0.5, 0.3992], ["Pd", "4i", 0, 0.5, 0.0938], ["Pd", "4i", 0, 0.5, 0.2972], ["Bi", "2g", 0, 0, 0.1896], ["Bi", "2g", 0, 0, 0.3971]], "relaxed_in": "r²SCAN", "before_relaxation": {"source": "a calculated one from the Alexandria database", "space_group": "P4/mmm", "cell": {"a": 4.109, "c": 20.464}, "sites": [["Mg", "1a", 0, 0, 0], ["Pd", "1c", 0.5, 0.5, 0], ["Pd", "2e", 0, 0.5, 0.5], ["Pd", "2h", 0.5, 0.5, 0.1992], ["Pd", "2h", 0.5, 0.5, 0.3992], ["Pd", "4i", 0, 0.5, 0.094], ["Pd", "4i", 0, 0.5, 0.2971], ["Bi", "2g", 0, 0, 0.1896], ["Bi", "2g", 0, 0, 0.3972]]}}, "notes_on_the_results": {"notes": ["The values with spin–orbit coupling rest on a further run, with no atom moved. All the others leave it out. In our tests on four compounds of Pb, formation energies lay 0.12 eV per atom below measured enthalpies on average without the coupling, and 0.03 below with it. The coupling's change in the states at the Fermi level is only rough, above all near a band's edge, since its tetrahedra aren't corrected for the bands' curvature.", "The relaxed crystal is itself among the listed phases, one from Alexandria.", "No lower state came from starting with parallel spins."]}, "run_times": {"relaxation_and_ground_state": ["The learned potential PET-MAD, first guess at the structure, which DFT may not use (20 atoms): 19 s on 4 vCPUs (AMD EPYC).", "r²SCAN single point, 4 runs (20 atoms): from 27 s (32 k-points, spin-polarised) to 56 s (98 k-points, spin-polarised, light settings) on 4 vCPUs (Intel Xeon), summing to 2.8 min.", "r²SCAN single point (20 atoms, 676 k-points): 17 s on 16 vCPUs (AMD EPYC).", "r²SCAN relaxation (20 atoms, 128 k-points, 5 steps): 22 s on 16 vCPUs (Intel Xeon).", "r²SCAN single point with band energies (20 atoms, 128 k-points, bands at 96 k-points): 44 s on 16 vCPUs (Intel Xeon).", "r²SCAN single point with density of states (20 atoms, 50 k-points, 400-point k-mesh for the density of states): 26 s on 16 vCPUs (Intel Xeon).", "r²SCAN+SOC single point with density of states (20 atoms, 50 k-points, 400-point k-mesh for the density of states): 60 s on 16 vCPUs (Intel Xeon).", "Together these used 57 vCPU-minutes."]}}